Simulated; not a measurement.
{"reaction": "Ti(SiH3)(NMe2)3 → Ti(NMe2)3 + SiH3", "what": "Loss of SiH3 from tris(dimethylamido)(silyl)titanium as a radical, in the gas", "ligands": {"SiH3": "silyl", "NMe2": "dimethylamido"}, "about": "Each species is calculated as one uncharged molecule in vacuum, in its lowest form found, whatever its form in a real solid, liquid or vapour. Molecules are chosen to fill series, and some have never been made.", "series": ["Loss of SiH3 from M(SiH3)(NMe2)3 as a radical, in the gas", "Loss of X from Ti(NMe2)3X as a radical, in the gas", "Loss of SiH3 from Ti(SiH3)Z3 as a radical, in the gas"], "method": {"program": "The DFT code, in Gaussian basis sets, with all electrons and scalar relativity (X2C).", "structures": "Shapes, conformers and spins were searched with the learned potential OrbMol-v2. The lowest few of each spin were then relaxed in PBE0-D3(BJ), which also gave the harmonic vibrations. That used x2c-TZVPPall on C and H, and the energies' basis on other atoms.", "energies": "Single points on those structures, each with a search for lower electronic states, in x2c-TZVPPall (quadruple zeta from K on) with added diffuse functions, and with no counterpoise correction. Open shells are unrestricted, and so is a singlet where that lowers it. Each species has the spin that is lowest in ωB97M-V, which is the main method. ωB97M(2) is a double hybrid. Its second-order term can fail badly for a partly filled d shell, above all in the first row.", "CCSD(T)": "On restricted Hartree–Fock orbitals, in x2c-TZVPPall, plus MP2's change on going to x2c-QZVPPall with added diffuse functions. Hf to Hg instead have cc-pwCVTZ-PP and cc-pwCVQZ-PP, with core potentials. The valence is correlated, with any shells just under it, and the rest is frozen. It isn't extrapolated to a complete basis.", "thermal_terms": "An ideal gas at 1 bar, of rigid rotors with PBE0-D3(BJ)'s unscaled harmonic vibrations. The entropy of modes under about 100 cm⁻¹ is damped by Grimme's formula. Only one conformer counts, so entropies and free energies of floppy molecules are rough. All the methods share these terms, and the spin–orbit shift.", "charges_and_bond_orders": "Intrinsic charges and spin populations come from the DFT code's own form of intrinsic atomic orbitals, and bond orders are Wiberg–Mayer indices in similar orbitals.", "spin_orbit_coupling": "Only degenerate radicals' first-order lowering is counted, from their PBE0 orbitals, or for a free atom from the DFT code's built-in PBE atom."}, "check_against_measurements": "This reaction counts as unchecked, as the check had too few cases like it. On 30 measured transition metals' bond enthalpies (nearly all to F, Cl or methyl, and none of them to Zr or Hf), ωB97M-V is off by a mean of 18 kJ/mol (4.8%), and passes the marks that were set beforehand.", "check_of_the_search": "Of 139 random reactions that were searched again, with 2.5 times the effort and other random starts, 0 of 263 species and 2 of 32 saddles came out over 4 kJ/mol lower. The largest fall in a barrier was 41 kJ/mol (13%). The reaction enthalpies moved by a mean of 0.1 kJ/mol (0.04%). That leaves out 1 whose repeat hadn't ended.", "products_less_reactants": {"enthalpy_at_298_K_kJ_per_mol": {"ωB97M-V": 235.1, "PBE0-D3(BJ)": 237.3, "r²SCAN-D4": 242.1, "ωB97M(2)": 255.3, "CCSD(T)": 257.5}, "agreement": "The 5 values agree on its sign. They span 22 kJ/mol, or 10% of ωB97M-V's.", "its_parts_kJ_per_mol": {"ωB97M-V electronic energy": 243.4, "spin–orbit shift": 0.0, "PBE0-D3(BJ) zero-point energy": -10.8, "heating to 298 K": 2.5}, "PBE0-D3(BJ)_entropy_at_298_K_J_per_mol_K": 166, "ωB97M-V_Gibbs_energy_at_1_bar_kJ_per_mol": {"298 K": 186, "500 K": 152, "700 K": 118}, "D3(BJ)_dispersion's_part_of_PBE0's_value_kJ_per_mol": 18.6}, "the_broken_bond_in_PBE0-D3(BJ)": {"ligand": "SiH3", "distances_Å": {"Ti–Si": 2.607}, "bond_order": 0.78, "relaxed_force_constant_N_per_m": 101, "ligand's_intrinsic_charge_e": -0.41, "ligand's_Bader_charge_e": -0.48, "electronic_energy_to_part_the_unrelaxed_fragments_kJ_per_mol": 270, "their_relaxation_afterwards_kJ_per_mol": {"the rest": -16, "the ligand": -9}}, "ceilings_on_the_rate": {"method": "A rough ceiling, as no path was searched: the equilibrium constant, times the rate at which the two products would rejoin if every collision of hard spheres 5 Å across did so, and at most kT/h. A barrier to rejoining, a change of spin or the need to line up makes the real rate lower, perhaps by powers of ten. It's the forward rate alone, in the high-pressure limit, so a small molecule at a reactor's pressure can be far slower, and a surface far faster. The rates aren't checked against measurements, and an error of 10 kJ/mol changes one 8-fold at 300 °C. The methods share their entropies, whose error can be tenfold too, and isn't in the spread.", "200 °C": {"log10_of_the_rate_per_s": {"ωB97M-V": -7.4, "PBE0-D3(BJ)": -7.6, "r²SCAN-D4": -8.1, "ωB97M(2)": -9.6, "CCSD(T)": -9.8}, "spread_across_methods_in_powers_of_ten": 2.5, "in_ωB97M-V": {"set_by": "the products' parting", "ΔH_kJ_per_mol": 233, "log10_of_the_prefactor_of_exp(−ΔH/RT)_per_s": 18.4}}, "300 °C": {"log10_of_the_rate_per_s": {"ωB97M-V": -2.9, "PBE0-D3(BJ)": -3.1, "r²SCAN-D4": -3.5, "ωB97M(2)": -4.7, "CCSD(T)": -4.9}, "spread_across_methods_in_powers_of_ten": 2.0, "in_ωB97M-V": {"set_by": "the products' parting", "ΔH_kJ_per_mol": 232, "log10_of_the_prefactor_of_exp(−ΔH/RT)_per_s": 18.3}}, "400 °C": {"log10_of_the_rate_per_s": {"ωB97M-V": 0.3, "PBE0-D3(BJ)": 0.1, "r²SCAN-D4": -0.3, "ωB97M(2)": -1.3, "CCSD(T)": -1.5}, "spread_across_methods_in_powers_of_ten": 1.7, "in_ωB97M-V": {"set_by": "the products' parting", "ΔH_kJ_per_mol": 230, "log10_of_the_prefactor_of_exp(−ΔH/RT)_per_s": 18.1}}}, "species": [{"species": "Ti(SiH3)(NMe2)3", "name": "tris(dimethylamido)(silyl)titanium", "formula": "C6H21N3SiTi", "spin": "singlet", "starts_relaxed": {"by the learned potential": 32, "by DFT, until clearly higher": 1}, "in_PBE0-D3(BJ)": {"bonds_to_the_centre": [{"ligand": "SiH3", "count": 1, "distances_Å": {"Ti–Si": 2.607}, "bond_order": 0.78, "relaxed_force_constant_N_per_m": 101, "ligand's_intrinsic_charge_e": -0.41}, {"ligand": "NMe2", "count": 3, "distances_Å": {"Ti–N": 1.878}, "bond_order": 1.04, "relaxed_force_constant_N_per_m": 326, "ligand's_intrinsic_charge_e": -0.26}], "angles_degrees": {"N–Ti–N": [114], "N–Ti–Si": [104, 105]}, "centre's_charge_e": {"intrinsic": 1.17, "Bader": 1.93}, "dipole_moment_D": 3.79, "highest_filled_level_eV": -6.25, "orbital_gap_eV": 5.43, "zero_point_energy_kJ_per_mol": 707.0, "entropy_at_298_K_J_per_mol_K": 568, "strongest_harmonic_infrared_bands_[cm⁻¹,km/mol]": [[854, 318], [984, 371], [2132, 406], [2984, 572], [3027, 166]], "atoms_Å": "Ti 0.000 0.000 0.000; Si -1.437 -1.029 1.917; H -1.384 -0.260 3.204; H -2.901 -1.130 1.601; H -1.040 -2.425 2.299; C 2.102 -1.754 0.571; N 1.774 -0.348 0.507; C 2.862 0.505 0.899; H 2.918 -2.012 -0.118; H 2.407 -2.049 1.583; H 1.234 -2.370 0.311; H 2.576 1.554 0.820; H 3.174 0.310 1.933; H 3.739 0.349 0.257; C 0.126 -1.839 -2.420; N -0.545 -0.918 -1.544; C -1.930 -0.706 -1.895; H 1.169 -1.959 -2.128; H -0.351 -2.829 -2.406; H 0.109 -1.483 -3.459; H -2.495 -1.646 -1.883; H -2.416 -0.037 -1.176; H -2.032 -0.260 -2.894; C -1.135 2.660 -0.946; N -0.451 1.823 0.001; C -0.092 2.516 1.217; H -0.515 3.519 -1.236; H -1.374 2.103 -1.851; H -2.070 3.058 -0.529; H 0.383 1.832 1.930; H -0.976 2.930 1.717; H 0.607 3.341 1.023"}}, {"species": "Ti(NMe2)3", "name": "tris(dimethylamido)titanium", "formula": "C6H18N3Ti", "spin": "doublet", "⟨S²⟩_in_ωB97M-V": 0.754, "starts_relaxed": {"by the learned potential": 32, "by DFT, until clearly higher": 1}, "in_PBE0-D3(BJ)": {"bonds_to_the_centre": [{"ligand": "NMe2", "count": 3, "distances_Å": {"Ti–N": 1.912}, "bond_order": 0.94, "relaxed_force_constant_N_per_m": 294, "ligand's_intrinsic_charge_e": -0.37}], "angles_degrees": {"N–Ti–N": [120]}, "centre's_charge_e": {"intrinsic": 1.12, "Bader": 1.73}, "centre's_intrinsic_spin_population": 1.11, "dipole_moment_D": 0.0, "highest_filled_level_eV": -4.65, "orbital_gap_eV": 4.0, "zero_point_energy_kJ_per_mol": 640.9, "entropy_at_298_K_J_per_mol_K": 517, "strongest_harmonic_infrared_bands_[cm⁻¹,km/mol]": [[599, 210], [991, 456], [1292, 172], [2966, 762], [3002, 274]], "atoms_Å": "Ti 0.000 0.000 0.000; C 2.470 1.646 0.042; N 1.031 1.610 0.056; C 0.455 2.928 0.118; H 2.889 0.636 0.031; H 2.859 2.181 -0.837; H 2.869 2.151 0.934; H 0.750 3.463 1.033; H -0.637 2.882 0.096; H 0.770 3.545 -0.736; C -2.789 -0.985 0.243; N -1.807 -0.005 0.630; C -2.342 0.972 1.542; H -2.372 -1.697 -0.473; H -3.659 -0.514 -0.237; H -3.162 -1.555 1.107; H -2.731 0.500 2.455; H -1.574 1.685 1.849; H -3.170 1.542 1.092; C 1.922 -1.640 -1.560; N 0.781 -1.607 -0.683; C 0.298 -2.927 -0.370; H 1.687 -2.147 -2.507; H 2.773 -2.170 -1.108; H 2.254 -0.629 -1.811; H -0.545 -2.882 0.324; H -0.036 -3.466 -1.269; H 1.077 -3.539 0.106"}}, {"species": "SiH3", "name": "silyl radical", "formula": "H3Si", "smiles": "[SiH3]", "spin": "doublet", "⟨S²⟩_in_ωB97M-V": 0.751}], "run_times": ["search over shapes, conformers and spins, with the learned potential OrbMol-v2, 3 runs (4 to 32 atoms): 11 to 570 s each on 4 vCPUs (AMD EPYC).", "PBE0-D3(BJ) relaxations and vibrations, in the DFT code, 2 runs (28 to 32 atoms): 239 to 371 s each on 16 vCPUs (AMD EPYC).", "single points in four functionals, with PBE0's charges and bond orders, in the DFT code, 2 runs (28 to 32 atoms): 211 to 722 s each on 16 vCPUs (AMD EPYC, Intel Xeon).", "PBE0-D3(BJ) relaxations and vibrations, in the DFT code (4 atoms): 9 s on 4 vCPUs (AMD EPYC).", "single points in four functionals, with PBE0's charges and bond orders, in the DFT code (4 atoms): 11 s on 4 vCPUs (AMD EPYC).", "CCSD(T) in a triple-zeta basis, and MP2 in a quadruple-zeta one, in the DFT code, 2 runs (28 to 32 atoms): 81 to 116 s each on one H200.", "CCSD(T) in a triple-zeta basis, and MP2 in a quadruple-zeta one, in the DFT code (4 atoms): 4 s on 4 vCPUs (AMD EPYC).", "PBE0-D3(BJ) single points of the two unrelaxed fragments, in the DFT code (28 atoms): 27 s on 8 vCPUs (AMD EPYC)."]}